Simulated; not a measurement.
{"formula": "LaNiPO", "space_group": "P4/nmm", "property": "Bader charges", "method": {"name": "r²SCAN, with Bader's analysis of the density", "program": "our DFT code", "known_error": "In our tests on over 100 crystals, our DFT code's and VASP's mean charges of an element differed by 0.01 e in the median, and by about 0.3 e at most, in perchlorates, where our DFT code's match a calculation with all the electrons."}, "notes": ["A Bader charge is not an oxidation state: in a salt it's usually smaller, and in an alloy it also counts how the atoms share the space.", "Our own script averages the atoms' charges, and gives any maximum of the density on a bond between two like atoms of a non-metal or metalloid to those atoms.", "Electrons between the atoms, as in an electride, count as an atom's unless the density has a maximum there."], "structure": {"origin_choice": 2, "cell": {"a": 4.014, "c": 8.228}, "sites": [["La", "2c", 0.25, 0.25, 0.3482], ["Ni", "2a", 0.75, 0.25, 0], ["P", "2c", 0.25, 0.25, 0.8783], ["O", "2b", 0.75, 0.25, 0.5]], "relaxed_in": "r²SCAN", "starting_structure": "a calculated one from the Materials Project"}, "values": {"mean_charges_e": {"La": 2.0, "Ni": 0.1, "P": -0.76, "O": -1.34}, "mean_basin_volumes_Å3": {"La": 19.2, "Ni": 12.6, "P": 21.3, "O": 13.2}}, "ground_state": {"method": "r²SCAN", "program": "our DFT code", "energy_above_hull_meV_per_atom": 0, "magnetic_order": "none"}, "run_times": {"this_property": ["Our DFT code, r²SCAN single point with Bader charges (8 atoms, 648 k-points): 18 s on 4 vCPUs (AMD EPYC)."]}}